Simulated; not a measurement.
{"formula": "Ni9CuSi2", "space_group": "P4/mmm", "property": "magnetic moments under pressure", "method": {"name": "r²SCAN, from cells of slightly less and more volume with the shape and atoms relaxed, at 0 K", "program": "dft", "known_error": "In our tests of r²SCAN on three strongly magnetic metals, the net moment's fall with pressure was within 12% of the measured one in two of them, but three times too small in YFe₂, and in 29 crystals whose d ln m/d ln V was 1 or more, another meta-GGA found no magnetic order in half, and typically differed by a factor of two in the rest."}, "notes": ["The remaining notes are on the crystal's structure and ground state.", "r²SCAN can give a metal moments that are too large, or that the real one lacks, and can choose the wrong order."], "structure": {"cell": {"a": 3.483, "c": 10.407}, "sites": [["Ni", "1a", 0, 0, 0], ["Ni", "2e", 0, 0.5, 0.5], ["Ni", "2g", 0, 0, 0.336], ["Ni", "4i", 0, 0.5, 0.1705], ["Cu", "1c", 0.5, 0.5, 0], ["Si", "2h", 0.5, 0.5, 0.3306]], "relaxed_in": "r²SCAN", "starting_structure": "a calculated one from the Alexandria database"}, "values": {"log_moment_slope_with_log_volume": 1.32, "hydrostatic_bulk_modulus_GPa": 226}, "ground_state": {"method": "r²SCAN", "program": "dft", "energy_above_hull_meV_per_atom": 34, "magnetic_order": "ferromagnetic"}, "notes_on_the_results": {"notes": ["With 2% less and more volume (steps of 0.02 in ln V), and the shape and atoms relaxed, in the same magnetic order, the pressure changes by +4.73 and −4.29 GPa, which is a bulk modulus of 226 GPa. Each 1% of volume changes a by 0.33% and c by 0.33%.", "The integral of the spin density's size, which is 0.32 μB per atom, changes by −2.60% when squeezed and by +2.67% when stretched, so d ln m/d ln V is 1.32. The net moment changes by −0.057 and +0.057 μB per formula unit."]}, "run_times": {"this_property": ["r²SCAN relaxation in a fixed cell, 7 runs (12 atoms, 726 k-points, spin-polarised): from 17 s (1 step) to 39 s (3 steps) on 16 vCPUs (AMD EPYC), summing to 3.0 min."]}}